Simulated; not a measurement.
{"title": "Ligand exchange on a hydrogen-ended face, on Si(100)-(2×1), with one H on each dimer atom: AlEt₃ monomer binds at Si–H and loses Et as C₂H₆", "sort": "ligand exchange on a hydrogen-ended face", "process": "Steps of this sort occur in a precursor's half-cycle of atomic layer deposition. These molecules and this surface are one of many combinations that were calculated for comparison, and need not be a working process.", "equation": "Si–H* + AlEt₃ → Si–AlEt₂* + C₂H₆", "notation": "A star marks what is bound to the surface. Et is ethyl. AlEt₃ arrives as a monomer. Such compounds can form dimers or chains, and the energies leave out what it takes to part those.", "surface": "Si(100)-(2×1), with one H on each dimer atom", "molecules": ["AlEt₃, triethylaluminium", "C₂H₆, ethane"], "series": [{"series": "on several surfaces: AlEt₃ monomer binds at X–H and loses Et as C₂H₆", "what_changes": "the surface", "here": "Si(100)-(2×1), with one H on each dimer atom"}, {"series": "on Si(100)-(2×1), with one H on each dimer atom: MEt₃ binds at Si–H and loses Et as C₂H₆", "what_changes": "the central atom M", "here": "Al (monomer)"}, {"series": "on Si(100)-(2×1), with one H on each dimer atom: AlL₃ binds at Si–H and loses L as HL", "what_changes": "the ligand L", "here": "Et (monomer)"}], "method": {"slab": "The slab was cut from the bulk crystal, with 7 atomic layers and an H-capped back. The lowest 2 layers and their H are held. The cell has r²SCAN+rVV10's own lattice constants. This is the flat monohydride, whereas a wafer that was last cleaned in HF is rougher and richer in H. For this record DFT relaxed all but the 32 held atoms of the slab's 80 (Si₅₆H₂₄), in a periodic cell of 10.87 by 10.87 Å at 90° (1.18 nm²) that is 27.5 Å high.", "dft": "Plane-wave PAW DFT in our DFT code, with a cutoff of 510 eV (around which the plane waves fade out), a 2×2 mesh of k-points shifted from Γ by 0.5 and 0.5 of a step, Gaussian smearing of 0.01 eV and a dipole correction. Each gas is one molecule in a box, at the same cutoff. Structures were converged on r²SCAN+rVV10's own forces, to 0.03 eV/Å unless a doubt says otherwise, by our optimiser, in which a learned potential only chooses the next point. Each energy is then a single point with a search for lower electronic states, magnetic ones included. The values in HSE06-D3(BJ), rev-vdW-DF2, RPBE and ωB97M-V are such single points on r²SCAN+rVV10's structures, and not those methods' own minima or saddles. RPBE has no dispersion term, so can put a state that dispersion binds, as it does a large adsorbed molecule, far too high.", "search": "Paths were searched with the potential PET-MAD (PET-MAD-S 1.6, learned from r²SCAN without spin), with D3(BJ) added. From 2 choices of reacting atoms it relaxed 224 poses with the bonds half made, tried to climb from 32 of them to saddles, and drove the bonds from 20 other starts, and found 23 paths, repeats included. A second learned potential made 149 further searches for saddles and relaxed 200 poses of the adsorbed gas. The path that is given began as the second potential's proposal. 6 of the lowest paths were then tried in DFT. The record gives one that runs downhill from the gas if there is one, and otherwise the lowest, preferring those without side reactions. Each saddle has a negative curvature in DFT, and was followed down on both sides. A lower path, or another reaction altogether, may exist. Any barrier between the gas and the path's start wasn't searched for in DFT.", "clusters": "A value “on a cluster” is the slab's in ωB97M-V, plus the named method's less ωB97M-V's on C6H25AlSi4, which is cut from each structure around the reacting atoms, with H on its 8 cut bonds. A gas is its own cluster. Those runs are our DFT code's, all-electron and scalar-relativistic, with the functionals in x2c-TZVPPall with added diffuse functions, and with no counterpoise correction. CCSD(T) is on restricted Hartree–Fock orbitals, with a frozen core and frozen natural orbitals, in x2c-TZVPPall, and MP2 adds the step to x2c-QZVPPall with diffuse functions, without extrapolating. Whatever the cluster leaves out, such as most of a molecule's binding by dispersion, stays the hybrid's. As a test of the cut, the change from r²SCAN+rVV10 to ωB97M-V in the barrier differs by 0.00 eV between cluster and slab, or 0% of that value.", "zero_point_terms": "They are harmonic, from the vibrations of 20 atoms at and around the reacting bonds, with all the others held. Each is for r²SCAN+rVV10's own states, and needn't suit a method whose value is between others. None is given for a value whose free molecule isn't wholly among those atoms.", "warnings": "The optimiser's points go through the program's interface for dynamics, which can warn of a trajectory's energy whenever the search jumps to an unrelated structure. A real change of electronic state at a given structure shows against its single point, and is then listed as a doubt."}, "known_errors": ["This sort of step hasn't been checked against measurements. Where 17 of our saddles' energies from the gas were set against experiments, mostly for small molecules on silicon and metals, r²SCAN+rVV10 was off by 0.38 eV on average (70% of their mean size), and too low in 16. On the same structures the error was 0.30 eV (55%) in rev-vdW-DF2, 0.28 eV (51%) in RPBE.", "In 97 random steps of this kind, searched with one potential, a second search with twice the tries found a path more than 0.1 eV lower, or one with no barrier, in 16, where barriers averaged 0.9 eV. Three slower ones hadn't ended, and neither search can find a mechanism that wasn't among its routes.", "On our structures, mostly of non-metals, VASP's single points repeated 133 of r²SCAN+rVV10's barriers to 0.008 eV on average (1% of their mean size), and 159 reaction energies to 0.012 eV (1%). A finer k-mesh moved such values by under 0.01 eV on average (under 1%), and by 0.17 eV at most.", "Energies are electronic ones, extrapolated to no smearing, with no zero-point, thermal or entropy terms and no spin–orbit coupling. They hold for this slab and coverage, and the slab's size wasn't varied for this case."], "reacting_bonds": {"site_and_mechanism": "at a SiH bonded to three Si, with that group's own hydrogen", "bonds_to_form": ["H79–C83", "Al81–Si55"], "bonds_to_break": ["Si55–H79", "Al81–C83"]}, "outcome": "One saddle was found on the path.", "values": [{"quantity": "barrier", "definition": "The energy of the saddle less that of the path's start.", "eV": {"r²SCAN+rVV10": 0.78, "CCSD(T) on a cluster": 1.08, "HSE06-D3(BJ)": 0.83, "rev-vdW-DF2": 0.78, "RPBE": 0.92, "ωB97M-V": 1.13}, "agreement": "The slab's 4 methods with dispersion span 0.35 eV, or 45% of r²SCAN+rVV10's value.", "zero_point_term_to_add_eV": {"r²SCAN+rVV10": -0.01}}, {"quantity": "saddle's energy from the gas", "definition": "The energy of the saddle less that of the reactants apart. It's negative where the saddle lies below the gas's level.", "eV": {"r²SCAN+rVV10": 0.11, "CCSD(T) on a cluster": 0.3, "HSE06-D3(BJ)": -0.01, "rev-vdW-DF2": 0.12, "RPBE": 1.37, "ωB97M-V": 0.34}, "agreement": "The slab's 4 methods with dispersion lie on both sides of zero, and span 0.35 eV, or 318% of r²SCAN+rVV10's value. RPBE, without dispersion, has the same sign as r²SCAN+rVV10."}, {"quantity": "reverse barrier", "definition": "The energy of the saddle less that of the path's end.", "eV": {"r²SCAN+rVV10": 1.29, "CCSD(T) on a cluster": 1.55, "HSE06-D3(BJ)": 1.38, "rev-vdW-DF2": 1.25, "RPBE": 1.42, "ωB97M-V": 1.55}, "agreement": "The slab's 4 methods with dispersion span 0.30 eV, or 23% of r²SCAN+rVV10's value.", "zero_point_term_to_add_eV": {"r²SCAN+rVV10": -0.13}}, {"quantity": "largest rise", "definition": "Each method's own largest rise from one state to a later one, between the reactants and the products, among the states that it calculated. In r²SCAN+rVV10 it's from the path's start to the saddle.", "eV": {"r²SCAN+rVV10": 0.78, "CCSD(T) on a cluster": 1.08, "HSE06-D3(BJ)": 0.83, "rev-vdW-DF2": 0.78, "RPBE": 1.37, "ωB97M-V": 1.13}, "agreement": "The slab's 4 methods with dispersion span 0.35 eV, or 45% of r²SCAN+rVV10's value.", "zero_point_term_to_add_eV": {"r²SCAN+rVV10": -0.01}}, {"quantity": "adsorption energy", "definition": "The energy of the path's start less that of the reactants apart. It's negative where the gas binds, before it reacts. Only places near the reacting sites were searched.", "eV": {"r²SCAN+rVV10": -0.68, "CCSD(T) on a cluster": -0.77, "HSE06-D3(BJ)": -0.84, "rev-vdW-DF2": -0.67, "RPBE": 0.44, "ωB97M-V": -0.78}, "agreement": "The slab's 4 methods with dispersion agree on the sign, and span 0.17 eV, or 25% of r²SCAN+rVV10's value. RPBE, without dispersion, has the opposite sign to r²SCAN+rVV10."}, {"quantity": "reaction energy", "definition": "The energy of the products apart less that of the reactants apart. It's negative where the step releases energy. The surface after was relaxed from this path's end, and may not be in its lowest form.", "eV": {"r²SCAN+rVV10": -0.91, "CCSD(T) on a cluster": -0.97, "HSE06-D3(BJ)": -1.11, "rev-vdW-DF2": -0.93, "RPBE": -0.48, "ωB97M-V": -0.89}, "agreement": "The slab's 4 methods with dispersion agree on the sign, and span 0.22 eV, or 24% of r²SCAN+rVV10's value. RPBE, without dispersion, has the same sign as r²SCAN+rVV10."}, {"quantity": "reaction energy before anything leaves", "definition": "The energy of the path's end less that of the reactants apart.", "eV": {"r²SCAN+rVV10": -1.18, "CCSD(T) on a cluster": -1.25, "HSE06-D3(BJ)": -1.39, "rev-vdW-DF2": -1.14, "RPBE": -0.06, "ωB97M-V": -1.21}, "agreement": "The slab's 4 methods with dispersion agree on the sign, and span 0.25 eV, or 21% of r²SCAN+rVV10's value. RPBE, without dispersion, has the same sign as r²SCAN+rVV10."}, {"quantity": "desorption energy of what leaves", "definition": "The energy of the products apart less that of the path's end. It includes the surface's relaxation afterwards, and no barrier to it was searched for.", "eV": {"r²SCAN+rVV10": 0.27, "CCSD(T) on a cluster": 0.27, "HSE06-D3(BJ)": 0.28, "rev-vdW-DF2": 0.2, "RPBE": -0.42, "ωB97M-V": 0.33}, "agreement": "The slab's 4 methods with dispersion agree on the sign, and span 0.13 eV, or 48% of r²SCAN+rVV10's value. RPBE, without dispersion, has the opposite sign to r²SCAN+rVV10.", "zero_point_term_to_add_eV": {"r²SCAN+rVV10": -0.04}}], "rate_constants": {"about": "log₁₀ of rates in s⁻¹ over one saddle at one site, by harmonic transition-state theory. Each takes its method's energies, and r²SCAN+rVV10's quantum vibrations of the atoms that the zero-point terms cover, with those under 50 cm⁻¹ raised to that. The spread is that of the methods with dispersion. It isn't the whole error, since tunnelling, other paths, anharmonic motion and the other atoms' entropy are left out. None is given where a barrier is too low for the theory, or from a molecule that the method binds by under 3kT. They haven't been checked against measurements, and aren't rates of growth or etching.", "tables": [{"of": "From the path's start over the saddle. The molecule can desorb instead, so this doesn't rank gases by how readily they react.", "rates": [{"celsius": 100, "log10_per_second": {"r²SCAN+rVV10": 2.0, "CCSD(T) on a cluster": -2.0, "HSE06-D3(BJ)": 1.4, "rev-vdW-DF2": 2.0, "RPBE": null, "ωB97M-V": -2.6}, "spread_in_decades": 4.6}, {"celsius": 200, "log10_per_second": {"r²SCAN+rVV10": 4.2, "CCSD(T) on a cluster": 1.1, "HSE06-D3(BJ)": 3.7, "rev-vdW-DF2": 4.2, "RPBE": null, "ωB97M-V": 0.6}, "spread_in_decades": 3.6}, {"celsius": 300, "log10_per_second": {"r²SCAN+rVV10": 5.7, "CCSD(T) on a cluster": 3.1, "HSE06-D3(BJ)": 5.3, "rev-vdW-DF2": 5.7, "RPBE": null, "ωB97M-V": 2.7}, "spread_in_decades": 3.0}, {"celsius": 400, "log10_per_second": {"r²SCAN+rVV10": 6.7, "CCSD(T) on a cluster": 4.5, "HSE06-D3(BJ)": 6.3, "rev-vdW-DF2": 6.7, "RPBE": null, "ωB97M-V": 4.1}, "spread_in_decades": 2.6}]}, {"of": "Backwards from the path's end over the saddle. The molecule can desorb instead, so this doesn't rank gases by how readily they react.", "rates": [{"celsius": 100, "log10_per_second": {"r²SCAN+rVV10": -3.6, "CCSD(T) on a cluster": -7.2, "HSE06-D3(BJ)": -4.9, "rev-vdW-DF2": -3.1, "RPBE": null, "ωB97M-V": -7.2}, "spread_in_decades": 4.1}, {"celsius": 200, "log10_per_second": {"r²SCAN+rVV10": -0.3, "CCSD(T) on a cluster": -3.1, "HSE06-D3(BJ)": -1.3, "rev-vdW-DF2": 0.1, "RPBE": null, "ωB97M-V": -3.2}, "spread_in_decades": 3.3}, {"celsius": 300, "log10_per_second": {"r²SCAN+rVV10": 1.8, "CCSD(T) on a cluster": -0.5, "HSE06-D3(BJ)": 1.0, "rev-vdW-DF2": 2.1, "RPBE": null, "ωB97M-V": -0.5}, "spread_in_decades": 2.6}, {"celsius": 400, "log10_per_second": {"r²SCAN+rVV10": 3.3, "CCSD(T) on a cluster": 1.4, "HSE06-D3(BJ)": 2.7, "rev-vdW-DF2": null, "RPBE": null, "ωB97M-V": 1.4}}]}]}, "notes": ["A separate search over sites and conformers found no product of this equation alone that lies more than 0.05 eV below this path's."], "states": {"about": "All of these are r²SCAN+rVV10's, unless a key names another method. An atom's number is its place in the cell, and a bonded neighbour is any atom within about 1.3 times the sum of the covalent radii, which at a saddle can be a mere contact. Energies count from the surface before the step, with any arriving gas far away. An imaginary wavenumber is from DFT's curvature along a direction that the optimiser's model gave, so its size is a lower limit. Stiff vibrations are the harmonic ones above 1300 cm⁻¹, of the atoms around the reacting bonds alone. Bader's charges are left out where their basins were doubtful, and on a slab with covalent bonds between like atoms, where their signs can mislead. Löwdin's are on another scale, and are too positive by the electrons that their orbitals miss, as their mean shows. A slab's gap and edges are those of the whole thin slab at its k-points, surface states and underside included, so they aren't the material's own. Those points omit Γ, so they can overstate even the slab's gap, and serve only to compare states. Where a molecule has no bound empty level, its LUMO is a state of its box. The dipole is the whole cell's, and is positive where its positive end is on top.", "in_order": [{"state": "the surface before the step", "is": "a minimum", "lengths_Å": {"Si55–H79": 1.49}, "stiff_vibrations_per_cm": [2155, 2161], "bonded_neighbours_Å": {"Si55": "H79 1.49, Si42 2.36, Si47 2.36, Si54 2.41", "H79": "Si55 1.49"}, "loewdin_charges_e": {"Si55": 0.15, "H79": -0.04, "mean of all atoms": 0.04}, "gap_eV": {"r²SCAN+rVV10": 1.69, "HSE06-D3(BJ)": 2.12}, "band_edges_from_the_vacuum_eV": {"r²SCAN+rVV10": {"highest_filled": -5.24, "lowest_empty": -3.56}, "HSE06-D3(BJ)": {"highest_filled": -5.49, "lowest_empty": -3.37}}, "dipole_e_Å": 0.04}, {"state": "the arriving gas", "is": "a molecule of AlC₆H₁₅", "lengths_Å": {"Al81–C83": 1.96}, "bonded_neighbours_Å": {"Al81": "C97 1.96, C83 1.96, C90 1.96", "C83": "H87 1.10, H88 1.10, C82 1.53, Al81 1.96"}, "loewdin_charges_e": {"Al81": 1.14, "C83": -0.66, "mean of all atoms": 0.03}, "homo_lumo_gap_eV": {"r²SCAN+rVV10": 5.07, "HSE06-D3(BJ)": 5.74}}, {"state": "the path's start", "is": "a minimum", "energy_eV": -0.68, "lengths_Å": {"H79–C83": 2.63, "Al81–Si55": 3.35, "Si55–H79": 1.51, "Al81–C83": 1.98}, "bonded_neighbours_Å": {"Si55": "H79 1.51, Si47 2.35, Si42 2.35, Si54 2.40", "H79": "Si55 1.51, Al81 1.97", "Al81": "H79 1.97, C97 1.97, C90 1.98, C83 1.98", "C83": "H88 1.10, H87 1.10, C82 1.53, Al81 1.98"}, "loewdin_charges_e": {"Si55": 0.21, "H79": -0.1, "Al81": 1.03, "C83": -0.64, "mean of all atoms": 0.04}, "gap_eV": {"r²SCAN+rVV10": 1.68, "HSE06-D3(BJ)": 2.11}, "dipole_e_Å": -0.09, "other_bonds_since_the_reactants": "H79–Al81 formed"}, {"state": "the saddle", "is": "a saddle", "energy_eV": 0.11, "lengths_Å": {"H79–C83": 1.57, "Al81–Si55": 2.69, "Si55–H79": 1.83, "Al81–C83": 2.13}, "angles_deg": {"Si55–H79–C83": 177, "Al81–C83–H79": 52, "H79–Si55–Al81": 38, "C83–Al81–Si55": 89}, "imaginary_wavenumber_per_cm": 1057, "bonded_neighbours_Å": {"Si55": "H79 1.83, Si47 2.37, Si42 2.37, Si54 2.41, Al81 2.69", "H79": "Al81 1.69, Si55 1.83", "Al81": "H79 1.69, C90 1.96, C97 1.96, C83 2.13, Si55 2.69", "C83": "H88 1.09, H87 1.10, C82 1.52, Al81 2.13"}, "loewdin_charges_e": {"Si55": -0.06, "H79": 0.1, "Al81": 0.95, "C83": -0.53, "mean of all atoms": 0.04}, "gap_eV": {"r²SCAN+rVV10": 1.69, "HSE06-D3(BJ)": 2.12}, "dipole_e_Å": 0.23}, {"state": "the path's end", "is": "a minimum", "energy_eV": -1.18, "lengths_Å": {"H79–C83": 1.1, "Al81–Si55": 2.47, "Si55–H79": 3.15, "Al81–C83": 2.75}, "bonded_neighbours_Å": {"Si55": "Si47 2.37, Si42 2.37, Si54 2.41, Al81 2.47", "H79": "C83 1.10", "Al81": "C97 1.97, C90 1.97, Si55 2.47", "C83": "H88 1.09, H87 1.10, H79 1.10, C82 1.52"}, "loewdin_charges_e": {"Si55": -0.14, "H79": 0.18, "Al81": 0.85, "C83": -0.42, "mean of all atoms": 0.04}, "gap_eV": {"r²SCAN+rVV10": 1.69, "HSE06-D3(BJ)": 2.12}, "dipole_e_Å": 0.32}, {"state": "the surface after the step", "is": "a minimum", "lengths_Å": {"Al81–Si55": 2.46}, "stiff_vibrations_per_cm": [1419, 1426, 2148, 2975, 2979, 3013, 3023], "bonded_neighbours_Å": {"Si55": "Si42 2.36, Si47 2.37, Si54 2.42, Al81 2.46", "Al81": "C97 1.96, C90 1.96, Si55 2.46"}, "loewdin_charges_e": {"Si55": -0.14, "Al81": 0.9, "mean of all atoms": 0.04}, "gap_eV": {"r²SCAN+rVV10": 1.69, "HSE06-D3(BJ)": 2.12}, "band_edges_from_the_vacuum_eV": {"r²SCAN+rVV10": {"highest_filled": -4.96, "lowest_empty": -3.27}, "HSE06-D3(BJ)": {"highest_filled": -5.21, "lowest_empty": -3.09}}, "dipole_e_Å": 0.22}, {"state": "the leaving gas", "is": "a molecule of C₂H₆", "lengths_Å": {"H79–C83": 1.09}, "bonded_neighbours_Å": {"H79": "C83 1.09", "C83": "H88 1.09, H87 1.09, H79 1.09, C82 1.52"}, "loewdin_charges_e": {"H79": 0.2, "C83": -0.44, "mean of all atoms": 0.04}, "homo_lumo_gap_eV": {"r²SCAN+rVV10": 8.37, "HSE06-D3(BJ)": 8.77}}]}, "structures": {"about": "Positions in Å of the reacting groups and the atoms that hold them, with the vacuum along +z. The slab is periodic in its plane, so two bonded atoms may be printed a cell apart. The minima and saddles are r²SCAN+rVV10's.", "the path's start": "Si42 6.85 9.43 13.75; Si47 9.60 12.17 13.70; Si54 10.39 8.64 14.93; Si55 8.69 10.35 14.88; H79 8.40 10.81 16.28; Al81 7.37 10.59 17.95; C82 8.18 13.45 17.73; C83 8.42 12.16 18.54; H84 8.84 14.27 18.04; H85 8.36 13.29 16.66; H86 7.15 13.80 17.83; H87 8.20 12.36 19.60; H88 9.49 11.90 18.52; C89 4.75 11.79 18.36; C90 5.52 10.94 17.34; H91 5.28 12.71 18.61; H92 3.76 12.09 18.00; H93 4.59 11.25 19.30; H94 4.98 10.01 17.15; H95 5.55 11.46 16.38; C96 9.35 8.71 19.10; C97 8.00 8.77 18.37; H98 10.14 9.22 18.54; H99 9.30 9.20 20.07; H100 9.69 7.68 19.27; H101 7.23 8.25 18.95; H102 8.06 8.19 17.44", "the saddle": "Si42 6.88 9.44 13.75; Si47 9.58 12.13 13.73; Si54 10.37 8.66 14.94; Si55 8.67 10.36 15.01; H79 8.68 11.24 16.62; Al81 7.50 10.35 17.43; C82 8.22 13.41 17.38; C83 8.65 12.07 17.95; H84 8.74 14.25 17.86; H85 8.43 13.48 16.31; H86 7.15 13.58 17.51; H87 8.28 11.95 18.98; H88 9.73 11.98 18.03; C89 5.01 11.62 18.38; C90 5.65 10.95 17.15; H91 5.59 12.48 18.73; H92 4.00 11.98 18.17; H93 4.94 10.92 19.22; H94 5.03 10.10 16.83; H95 5.64 11.65 16.31; C96 9.51 8.95 19.09; C97 8.18 8.76 18.35; H98 10.30 9.26 18.41; H99 9.44 9.72 19.86; H100 9.85 8.03 19.57; H101 7.40 8.44 19.06; H102 8.26 7.93 17.64", "the path's end": "Si42 6.91 9.45 13.71; Si47 9.57 12.14 13.77; Si54 10.36 8.66 14.93; Si55 8.65 10.36 15.04; H79 9.32 11.93 17.68; Al81 7.62 10.39 17.28; C82 8.25 13.82 17.55; C83 8.80 12.65 18.34; H84 7.74 14.54 18.19; H85 9.05 14.35 17.03; H86 7.53 13.50 16.79; H87 8.01 12.14 18.92; H88 9.55 12.95 19.07; C89 5.32 11.85 18.59; C90 5.76 11.02 17.38; H91 5.80 12.83 18.60; H92 4.24 12.03 18.59; H93 5.56 11.36 19.53; H94 5.18 10.09 17.36; H95 5.49 11.54 16.45; C96 9.80 9.44 19.10; C97 8.39 9.14 18.59; H98 10.50 9.61 18.28; H99 9.82 10.33 19.72; H100 10.21 8.62 19.70; H101 7.70 9.03 19.43; H102 8.39 8.16 18.09"}, "run_times": ["search for the step's paths with the learned potential PET-MAD and D3(BJ) (102 atoms): 3,487 s on 16 vCPUs (AMD EPYC).", "first guesses at the step's saddles with the learned potential PET-MAD and D3(BJ) (102 atoms): 246 s on 16 vCPUs (AMD EPYC).", "searches for saddles and their ends with a learned potential, and not DFT, 3 runs (102 atoms): 20 to 49 s each on one shared H100.", "turning groups about their bonds, with no energies: 3 s on 4 vCPUs (AMD EPYC).", "relaxations with a learned potential, and not DFT, 2 runs (94 to 102 atoms): 9 to 25 s each on one shared H100.", "checks of the proposed structures with the learned potential PET-MAD and D3(BJ), 2 runs (102 atoms): 41 to 136 s each on 8 vCPUs (AMD EPYC, Intel Xeon).", "r²SCAN+rVV10 relaxation in our DFT code, with the learned potential PET-MAD choosing the steps, 10 runs (80 to 102 atoms): 26 to 249 s each on 16 vCPUs (AMD EPYC, AMD EPYC 9755, Intel Xeon).", "r²SCAN+rVV10 single point in our DFT code, with a search for lower electronic states, 13 runs (80 to 102 atoms): 51 to 192 s each on 16 vCPUs (AMD EPYC, Intel Xeon, Intel Xeon 6975P-C, Intel Xeon Platinum 8259CL).", "r²SCAN+rVV10 relaxation of a molecule in our DFT code, with the learned potential PET-MAD choosing the steps, 3 runs (8 to 22 atoms): 28 to 94 s each on 8 vCPUs (AMD EPYC, Intel Xeon).", "r²SCAN+rVV10 single point of a molecule in our DFT code, with a search for lower electronic states, 3 runs (8 to 22 atoms): 26 to 35 s each on 8 vCPUs (AMD EPYC, AMD EPYC 9755).", "r²SCAN+rVV10 search for saddles and their ends in our DFT code, with the learned potential PET-MAD choosing the steps (102 atoms): 1,264 s on 16 vCPUs (Intel Xeon).", "search for the lowest product with the learned potential PET-MAD and D3(BJ) (102 atoms): 267 s on 16 vCPUs (AMD EPYC).", "rev-vdW-DF2 single point of a molecule in our DFT code, with a search for lower electronic states, 2 runs (8 to 22 atoms): 23 to 41 s each on 8 vCPUs (AMD EPYC, AMD EPYC 9755).", "RPBE single point of a molecule in our DFT code, with a search for lower electronic states, 2 runs (8 to 22 atoms): 12 to 23 s each on 8 vCPUs (AMD EPYC, AMD EPYC 9755).", "HSE06-D3(BJ) single point of a molecule in our DFT code, with a search for lower electronic states (22 atoms): 15 s on one H200.", "ωB97M-V single point of a molecule in our DFT code, with a search for lower electronic states (22 atoms): 17 s on one H100.", "HSE06-D3(BJ) single point of a molecule in our DFT code, with a search for lower electronic states (8 atoms): 42 s on 8 vCPUs (AMD EPYC 9755).", "ωB97M-V single point of a molecule in our DFT code, with a search for lower electronic states (8 atoms): 78 s on 8 vCPUs (AMD EPYC 9755).", "rev-vdW-DF2 single point in our DFT code, with a search for lower electronic states (80 atoms): 31 s on 16 vCPUs (AMD EPYC).", "RPBE single point in our DFT code, with a search for lower electronic states (80 atoms): 25 s on 16 vCPUs (AMD EPYC).", "HSE06-D3(BJ) single point in our DFT code, with a search for lower electronic states (80 atoms): 15 s on one H200.", "ωB97M-V single point in our DFT code, with a search for lower electronic states (80 atoms): 31 s on one H200.", "rev-vdW-DF2 single points on 4 structures in our DFT code, with a search for lower electronic states (102 atoms): 256 s on 16 vCPUs (Intel Xeon).", "RPBE single points on 4 structures in our DFT code, with a search for lower electronic states (102 atoms): 144 s on 16 vCPUs (AMD EPYC).", "HSE06-D3(BJ) single points on 4 structures in our DFT code, with a search for lower electronic states (102 atoms): 1,586 s on 16 vCPUs (Intel Xeon 6975P-C).", "ωB97M-V single points on 4 structures in our DFT code, with a search for lower electronic states (102 atoms): 6,706 s on 16 vCPUs (Intel Xeon 6975P-C).", "r²SCAN+rVV10 force constants by finite differences in our DFT code, 5 runs (80 to 102 atoms): 186 to 1,958 s each on 16 vCPUs (AMD EPYC, AMD EPYC 9755, Intel Xeon).", "r²SCAN+rVV10 force constants by finite differences in our DFT code, 2 runs (8 to 22 atoms): 206 to 1,482 s each on 8 vCPUs (AMD EPYC 9755).", "single points of a molecule or a capped cluster in HSE06-D3(BJ), ωB97M-V, r²SCAN+rVV10, in a triple-zeta basis, in our DFT code, 7 runs (8 to 36 atoms): 4 to 105 s each on 8 vCPUs (AMD EPYC, Intel Xeon).", "CCSD(T) of a molecule or a capped cluster in a triple-zeta basis, with MP2 in a quadruple-zeta one, in our DFT code, 2 runs (8 to 14 atoms): 16 to 36 s each on 8 vCPUs (AMD EPYC, Intel Xeon).", "CCSD(T) of a molecule or a capped cluster in a triple-zeta basis, with MP2 in a quadruple-zeta one, in our DFT code, 2 runs (22 to 28 atoms): 114 to 373 s each on 16 vCPUs (Intel Xeon).", "CCSD(T) of a molecule or a capped cluster in a triple-zeta basis, with MP2 in a quadruple-zeta one, in our DFT code, 3 runs (36 atoms): 320 to 579 s each on 32 vCPUs (AMD EPYC, Intel Xeon)."]}